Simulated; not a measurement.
{"formula": "CH5B9Br5Cs", "space_group": "P4/nmm", "property": "infrared spectrum", "method": {"name": "r²SCAN+rVV10, from the harmonic vibrations at Γ and the Born charges, with the response to a field in r²SCAN", "program": "dft", "known_error": "In our tests of r²SCAN on 200 measured infrared and Raman lines of 41 crystals, half of the frequencies were within 1.6% and nine in ten within 7%, soft ones worst, but no intensity was compared with a measurement."}, "notes": ["By symmetry, the optical modes are 12A1g + 7B1g + 6B2g + 17Eg, seen in Raman spectra alone; 12A2u + 16Eu, seen in infrared spectra alone; and 4A1u + 4A2g + 6B1u + 6B2u, seen in neither.", "Only a few kinds of bond are examined in naming a mode's motion, so it may also stretch others.", "The lines are at their harmonic, transverse frequencies. Stability away from Γ wasn't calculated. Intensities are areas, averaged over directions and for a mole of the formula as it's written. A relative one has the largest as 100, and is null where symmetry forbids the line. Brackets give the direction of the field that is absorbed. Only the main shares of the kinetic energy are given.", "Harmonic stretches of bonds to H lie several per cent above the real ones.", "The remaining notes are on the crystal's structure and ground state.", "The gap in r²SCAN+rVV10 is typically 20 to 30% too narrow, by our tests."], "caution": "Some of these results are doubtful; see the notes after them.", "structure": {"origin_choice": 2, "cell": {"a": 8.376, "c": 10.393}, "sites": [["Cs", "2a", 0.75, 0.25, 0], ["B", "2c", 0.25, 0.25, 0.1943], ["B", "8i", 0.25, 0.0943, 0.4428], ["B", "8j", 0.1407, 0.1407, 0.2979], ["C", "2c", 0.25, 0.25, 0.5313], ["H", "2c", 0.25, 0.25, 0.6348], ["H", "8i", 0.25, 0.5356, 0.4875], ["Br", "2c", 0.25, 0.25, 0.0078], ["Br", "8j", 0.0134, 0.0134, 0.773]], "relaxed_in": "r²SCAN+rVV10", "starting_structure": "a measured one from the Crystallography Open Database"}, "values": {"infrared_active_lines": 28, "strongest_line_cm-1": 996, "its_intensity_km_per_mol": 433, "total_intensity_km_per_mol": 1856, "highest_polar_longitudinal_frequency_cm-1": 3254, "lines": [{"frequency_cm-1": 18, "symmetry": "Eg", "relative_intensity": null, "raman_active": true, "kinetic_energy": "Br 64%, Cs 29%", "motion": "turns CH₅B₉Br₅ groups"}, {"frequency_cm-1": 35, "symmetry": "A2g", "relative_intensity": null, "raman_active": false, "kinetic_energy": "Br 94%", "motion": "turns CH₅B₉Br₅ groups"}, {"frequency_cm-1": 39, "symmetry": "B1g", "relative_intensity": null, "raman_active": true, "kinetic_energy": "Cs 82%, Br 18%"}, {"frequency_cm-1": 39, "symmetry": "A1u", "relative_intensity": null, "raman_active": false, "kinetic_energy": "Br 96%", "motion": "turns CH₅B₉Br₅ groups"}, {"frequency_cm-1": 42, "symmetry": "Eu (⊥ c)", "relative_intensity": 5, "raman_active": false, "kinetic_energy": "Cs 68%, Br 22%"}, {"frequency_cm-1": 50, "symmetry": "Eg", "relative_intensity": null, "raman_active": true, "kinetic_energy": "Br 65%, Cs 24%", "motion": "shifts CH₅B₉Br₅ groups"}, {"frequency_cm-1": 52, "symmetry": "Eu (⊥ c)", "relative_intensity": 0, "raman_active": false, "kinetic_energy": "Br 83%", "motion": "turns CH₅B₉Br₅ groups"}, {"frequency_cm-1": 55, "symmetry": "Eg", "relative_intensity": null, "raman_active": true, "kinetic_energy": "Cs 44%, Br 43%"}, {"frequency_cm-1": 56, "symmetry": "A1g", "relative_intensity": null, "raman_active": true, "kinetic_energy": "Br 80%, B 17%", "motion": "shifts CH₅B₉Br₅ groups"}, {"frequency_cm-1": 60, "symmetry": "A2u (∥ c)", "relative_intensity": 3, "raman_active": false, "kinetic_energy": "Cs 79%"}, {"frequency_cm-1": 76, "symmetry": "B2u", "relative_intensity": null, "raman_active": false, "kinetic_energy": "Br 100%", "motion": "bends CH₅B₉Br₅ groups"}, {"frequency_cm-1": 76, "symmetry": "Eu (⊥ c)", "relative_intensity": 1, "raman_active": false, "kinetic_energy": "Br 90%", "motion": "bends CH₅B₉Br₅ groups"}, {"frequency_cm-1": 79, "symmetry": "Eg", "relative_intensity": null, "raman_active": true, "kinetic_energy": "Br 93%", "motion": "bends CH₅B₉Br₅ groups"}, {"frequency_cm-1": 79, "symmetry": "B1g", "relative_intensity": null, "raman_active": true, "kinetic_energy": "Br 82%, Cs 18%", "motion": "bends CH₅B₉Br₅ groups"}, {"frequency_cm-1": 82, "symmetry": "B1u", "relative_intensity": null, "raman_active": false, "kinetic_energy": "Br 100%", "motion": "bends CH₅B₉Br₅ groups"}, {"frequency_cm-1": 83, "symmetry": "B2g", "relative_intensity": null, "raman_active": true, "kinetic_energy": "Br 100%", "motion": "bends CH₅B₉Br₅ groups"}, {"frequency_cm-1": 83, "symmetry": "Eu (⊥ c)", "relative_intensity": 1, "raman_active": false, "kinetic_energy": "Br 91%", "motion": "bends CH₅B₉Br₅ groups"}, {"frequency_cm-1": 86, "symmetry": "Eg", "relative_intensity": null, "raman_active": true, "kinetic_energy": "Br 86%", "motion": "bends CH₅B₉Br₅ groups"}, {"frequency_cm-1": 108, "symmetry": "A1g", "relative_intensity": null, "raman_active": true, "kinetic_energy": "Br 79%, B 18%", "motion": "bends CH₅B₉Br₅ groups"}, {"frequency_cm-1": 110, "symmetry": "A2u (∥ c)", "relative_intensity": 0, "raman_active": false, "kinetic_energy": "Br 84%", "motion": "bends CH₅B₉Br₅ groups"}, {"frequency_cm-1": 201, "symmetry": "A1g", "relative_intensity": null, "raman_active": true, "kinetic_energy": "Br 98%", "motion": "stretches B–Br"}, {"frequency_cm-1": 202, "symmetry": "B2g", "relative_intensity": null, "raman_active": true, "kinetic_energy": "Br 98%", "motion": "stretches B–Br"}, {"frequency_cm-1": 202, "symmetry": "B1u", "relative_intensity": null, "raman_active": false, "kinetic_energy": "Br 98%", "motion": "stretches B–Br"}, {"frequency_cm-1": 207, "symmetry": "A2u (∥ c)", "relative_intensity": 0, "raman_active": false, "kinetic_energy": "Br 98%", "motion": "stretches B–Br"}, {"frequency_cm-1": 222, "symmetry": "Eu (⊥ c)", "relative_intensity": 1, "raman_active": false, "kinetic_energy": "B 40%, Br 28%, C 20%", "motion": "bends CH₅B₉Br₅ groups"}, {"frequency_cm-1": 224, "symmetry": "Eg", "relative_intensity": null, "raman_active": true, "kinetic_energy": "B 42%, Br 24%, C 21%", "motion": "bends CH₅B₉Br₅ groups"}, {"frequency_cm-1": 243, "symmetry": "A2g", "relative_intensity": null, "raman_active": false, "kinetic_energy": "B 78%, H 17%", "motion": "bends CH₅B₉Br₅ groups"}, {"frequency_cm-1": 268, "symmetry": "A1u", "relative_intensity": null, "raman_active": false, "kinetic_energy": "B 81%, H 15%", "motion": "bends CH₅B₉Br₅ groups"}, {"frequency_cm-1": 309, "symmetry": "A1g", "relative_intensity": null, "raman_active": true, "kinetic_energy": "B 48%, Br 39%", "motion": "stretches B–Br"}, {"frequency_cm-1": 310, "symmetry": "A2u (∥ c)", "relative_intensity": 3, "raman_active": false, "kinetic_energy": "B 49%, Br 38%", "motion": "stretches B–Br"}, {"frequency_cm-1": 343, "symmetry": "Eg", "relative_intensity": null, "raman_active": true, "kinetic_energy": "B 75%, Br 21%", "motion": "stretches B–Br"}, {"frequency_cm-1": 344, "symmetry": "Eu (⊥ c)", "relative_intensity": 3, "raman_active": false, "kinetic_energy": "B 75%, Br 21%", "motion": "stretches B–Br"}, {"frequency_cm-1": 489, "symmetry": "A2g", "relative_intensity": null, "raman_active": false, "kinetic_energy": "B 98%", "motion": "stretches B–B antisymmetrically"}, {"frequency_cm-1": 490, "symmetry": "A1u", "relative_intensity": null, "raman_active": false, "kinetic_energy": "B 98%", "motion": "stretches B–B antisymmetrically"}, {"frequency_cm-1": 522, "symmetry": "Eg", "relative_intensity": null, "raman_active": true, "kinetic_energy": "B 68%, C 16%, H 15%", "motion": "stretches B–B antisymmetrically"}, {"frequency_cm-1": 525, "symmetry": "Eu (⊥ c)", "relative_intensity": 0, "raman_active": false, "kinetic_energy": "B 69%, C 17%", "motion": "stretches B–B antisymmetrically"}, {"frequency_cm-1": 577, "symmetry": "Eu (⊥ c)", "relative_intensity": 6, "raman_active": false, "kinetic_energy": "B 95%", "motion": "stretches B–B antisymmetrically"}, {"frequency_cm-1": 580, "symmetry": "Eg", "relative_intensity": null, "raman_active": true, "kinetic_energy": "B 96%", "motion": "stretches B–B antisymmetrically"}, {"frequency_cm-1": 604, "symmetry": "B2u", "relative_intensity": null, "raman_active": false, "kinetic_energy": "B 83%, H 17%", "motion": "stretches B–B antisymmetrically"}, {"frequency_cm-1": 605, "symmetry": "B1g", "relative_intensity": null, "raman_active": true, "kinetic_energy": "B 84%, H 16%", "motion": "stretches B–B antisymmetrically"}, {"frequency_cm-1": 627, "symmetry": "Eg", "relative_intensity": null, "raman_active": true, "kinetic_energy": "B 80%, H 17%", "motion": "stretches B–B"}, {"frequency_cm-1": 633, "symmetry": "Eu (⊥ c)", "relative_intensity": 9, "raman_active": false, "kinetic_energy": "B 80%, H 16%", "motion": "stretches B–B"}, {"frequency_cm-1": 640, "symmetry": "B1u", "relative_intensity": null, "raman_active": false, "kinetic_energy": "B 63%, H 37%", "motion": "stretches B–B antisymmetrically"}, {"frequency_cm-1": 649, "symmetry": "B1g", "relative_intensity": null, "raman_active": true, "kinetic_energy": "B 99%", "motion": "stretches B–B antisymmetrically"}, {"frequency_cm-1": 650, "symmetry": "B2u", "relative_intensity": null, "raman_active": false, "kinetic_energy": "B 99%", "motion": "stretches B–B antisymmetrically"}, {"frequency_cm-1": 654, "symmetry": "B2g", "relative_intensity": null, "raman_active": true, "kinetic_energy": "B 73%, H 26%", "motion": "stretches B–B antisymmetrically"}, {"frequency_cm-1": 666, "symmetry": "B1u", "relative_intensity": null, "raman_active": false, "kinetic_energy": "B 98%", "motion": "stretches B–B antisymmetrically"}, {"frequency_cm-1": 669, "symmetry": "B2g", "relative_intensity": null, "raman_active": true, "kinetic_energy": "B 94%", "motion": "stretches B–B antisymmetrically"}, {"frequency_cm-1": 694, "symmetry": "A1g", "relative_intensity": null, "raman_active": true, "kinetic_energy": "B 62%, C 29%", "motion": "stretches B–B antisymmetrically"}, {"frequency_cm-1": 695, "symmetry": "A2u (∥ c)", "relative_intensity": 2, "raman_active": false, "kinetic_energy": "B 62%, C 30%", "motion": "stretches B–B antisymmetrically"}, {"frequency_cm-1": 793, "symmetry": "A1g", "relative_intensity": null, "raman_active": true, "kinetic_energy": "B 64%, H 28%", "motion": "stretches B–B"}, {"frequency_cm-1": 796, "symmetry": "A2u (∥ c)", "relative_intensity": 0, "raman_active": false, "kinetic_energy": "B 68%, H 25%", "motion": "stretches B–B"}, {"frequency_cm-1": 800, "symmetry": "B1u", "relative_intensity": null, "raman_active": false, "kinetic_energy": "B 55%, H 44%"}, {"frequency_cm-1": 802, "symmetry": "B1g", "relative_intensity": null, "raman_active": true, "kinetic_energy": "B 93%", "motion": "stretches B–B antisymmetrically"}, {"frequency_cm-1": 809, "symmetry": "B2u", "relative_intensity": null, "raman_active": false, "kinetic_energy": "B 93%", "motion": "stretches B–B antisymmetrically"}, {"frequency_cm-1": 813, "symmetry": "B2g", "relative_intensity": null, "raman_active": true, "kinetic_energy": "B 52%, H 47%"}, {"frequency_cm-1": 815, "symmetry": "Eg", "relative_intensity": null, "raman_active": true, "kinetic_energy": "B 72%, H 25%", "motion": "stretches B–B"}, {"frequency_cm-1": 816, "symmetry": "Eu (⊥ c)", "relative_intensity": 83, "raman_active": false, "kinetic_energy": "B 67%, H 32%", "motion": "stretches B–B"}, {"frequency_cm-1": 840, "symmetry": "A2u (∥ c)", "relative_intensity": 7, "raman_active": false, "kinetic_energy": "H 54%, B 45%"}, {"frequency_cm-1": 845, "symmetry": "A1g", "relative_intensity": null, "raman_active": true, "kinetic_energy": "B 50%, H 49%"}, {"frequency_cm-1": 848, "symmetry": "Eg", "relative_intensity": null, "raman_active": true, "kinetic_energy": "H 87%", "motion": "bends CH₅B₉Br₅ groups"}, {"frequency_cm-1": 852, "symmetry": "Eu (⊥ c)", "relative_intensity": 0, "raman_active": false, "kinetic_energy": "H 82%", "motion": "bends CH₅B₉Br₅ groups"}, {"frequency_cm-1": 870, "symmetry": "A2g", "relative_intensity": null, "raman_active": false, "kinetic_energy": "H 81%, B 19%", "motion": "bends CH₅B₉Br₅ groups"}, {"frequency_cm-1": 887, "symmetry": "A1u", "relative_intensity": null, "raman_active": false, "kinetic_energy": "H 83%, B 17%", "motion": "bends CH₅B₉Br₅ groups"}, {"frequency_cm-1": 889, "symmetry": "B1u", "relative_intensity": null, "raman_active": false, "kinetic_energy": "B 83%, H 16%", "motion": "stretches B–B"}, {"frequency_cm-1": 891, "symmetry": "Eu (⊥ c)", "relative_intensity": 1, "raman_active": false, "kinetic_energy": "B 52%, H 46%"}, {"frequency_cm-1": 893, "symmetry": "Eg", "relative_intensity": null, "raman_active": true, "kinetic_energy": "B 50%, H 47%"}, {"frequency_cm-1": 893, "symmetry": "B2g", "relative_intensity": null, "raman_active": true, "kinetic_energy": "B 79%, H 21%", "motion": "stretches B–B"}, {"frequency_cm-1": 922, "symmetry": "B1g", "relative_intensity": null, "raman_active": true, "kinetic_energy": "H 85%", "motion": "bends CH₅B₉Br₅ groups"}, {"frequency_cm-1": 922, "symmetry": "B2u", "relative_intensity": null, "raman_active": false, "kinetic_energy": "H 84%, B 16%", "motion": "bends CH₅B₉Br₅ groups"}, {"frequency_cm-1": 927, "symmetry": "A1g", "relative_intensity": null, "raman_active": true, "kinetic_energy": "B 86%", "motion": "stretches B–B"}, {"frequency_cm-1": 932, "symmetry": "A2u (∥ c)", "relative_intensity": 0, "raman_active": false, "kinetic_energy": "B 87%", "motion": "stretches B–B"}, {"frequency_cm-1": 967, "symmetry": "Eu (⊥ c)", "relative_intensity": 0, "raman_active": false, "kinetic_energy": "B 57%, H 38%"}, {"frequency_cm-1": 967, "symmetry": "Eg", "relative_intensity": null, "raman_active": true, "kinetic_energy": "B 58%, H 39%"}, {"frequency_cm-1": 996, "symmetry": "Eu (⊥ c)", "relative_intensity": 100, "raman_active": false, "kinetic_energy": "B 89%", "motion": "stretches B–B"}, {"frequency_cm-1": 997, "symmetry": "Eg", "relative_intensity": null, "raman_active": true, "kinetic_energy": "B 87%", "motion": "stretches B–B"}, {"frequency_cm-1": 1092, "symmetry": "Eu (⊥ c)", "relative_intensity": 41, "raman_active": false, "kinetic_energy": "H 52%, C 30%, B 18%", "motion": "bends CH₅B₉Br₅ groups"}, {"frequency_cm-1": 1093, "symmetry": "Eg", "relative_intensity": null, "raman_active": true, "kinetic_energy": "H 51%, C 29%, B 20%"}, {"frequency_cm-1": 1120, "symmetry": "A2u (∥ c)", "relative_intensity": 68, "raman_active": false, "kinetic_energy": "B 88%", "motion": "stretches B–B"}, {"frequency_cm-1": 1122, "symmetry": "A1g", "relative_intensity": null, "raman_active": true, "kinetic_energy": "B 88%", "motion": "stretches B–B"}, {"frequency_cm-1": 1168, "symmetry": "A1g", "relative_intensity": null, "raman_active": true, "kinetic_energy": "B 55%, C 25%, H 20%", "motion": "stretches B–C symmetrically"}, {"frequency_cm-1": 1169, "symmetry": "A2u (∥ c)", "relative_intensity": 1, "raman_active": false, "kinetic_energy": "B 55%, C 25%, H 20%", "motion": "stretches B–C symmetrically"}, {"frequency_cm-1": 2683, "symmetry": "B1g", "relative_intensity": null, "raman_active": true, "kinetic_energy": "H 91%", "motion": "stretches B–H"}, {"frequency_cm-1": 2693, "symmetry": "Eu (⊥ c)", "relative_intensity": 62, "raman_active": false, "kinetic_energy": "H 91%", "motion": "stretches B–H"}, {"frequency_cm-1": 2694, "symmetry": "A2u (∥ c)", "relative_intensity": 24, "raman_active": false, "kinetic_energy": "H 90%", "motion": "stretches B–H"}, {"frequency_cm-1": 2694, "symmetry": "Eg", "relative_intensity": null, "raman_active": true, "kinetic_energy": "H 91%", "motion": "stretches B–H"}, {"frequency_cm-1": 2695, "symmetry": "B2u", "relative_intensity": null, "raman_active": false, "kinetic_energy": "H 91%", "motion": "stretches B–H"}, {"frequency_cm-1": 2703, "symmetry": "A1g", "relative_intensity": null, "raman_active": true, "kinetic_energy": "H 90%", "motion": "stretches B–H"}, {"frequency_cm-1": 3253, "symmetry": "A1g", "relative_intensity": null, "raman_active": true, "kinetic_energy": "H 92%", "motion": "stretches C–H"}, {"frequency_cm-1": 3253, "symmetry": "A2u (∥ c)", "relative_intensity": 3, "raman_active": false, "kinetic_energy": "H 92%", "motion": "stretches C–H"}]}, "ground_state": {"method": "r²SCAN+rVV10", "program": "dft", "energy_above_hull_meV_per_atom": 52, "magnetic_order": "none"}, "notes_on_the_results": {"notes": ["The second strongest line, at 816 cm⁻¹, is 83% as strong as the strongest, so a small error could make them change places.", "The Born charges, as means over directions and each element's atoms, are 1.30 for Cs, 0.25 for B, −0.39 for C, −0.07 for H and −0.56 for Br. A line's dipole needn't follow from the mean Born charges, since their principal values run from −0.28 to 1.54 for B, from −0.29 to 0.24 for H and from −1.16 to −0.22 for Br.", "The lowest vibration at Γ, at 18 cm⁻¹, is too near zero to tell whether the crystal would distort."]}, "run_times": {"this_property": ["r²SCAN+rVV10 finite-difference Γ-point phonons with their ground state (42 atoms, 3×3×3 k-mesh): 4.6 min on 16 vCPUs (AMD EPYC).", "r²SCAN DFPT permittivity and Born charges with their ground state (42 atoms, 3×3×3 k-mesh, further k-points of its own for the field's response): 16 s on 16 vCPUs (AMD EPYC).", "Together these used 78 vCPU-minutes."]}}